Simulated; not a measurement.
{"material": "Hf₂Pd on ZnSe(001)", "family": "metallic compounds on III–V and II–VI semiconductors", "design": {"semiconductor": "ZnSe", "face": "(001)", "contact": "Hf2Pd"}, "name": "Hf₂Pd on ZnSe(001)", "semiconductor": "ZnSe", "semiconductor_face": "(001)", "contact": "Hf2Pd", "contact_structure": "relaxed from COD 1522586", "contact_space_group": "I4/mmm", "spin": "none, so any magnetic order is left out", "terminating_element": null, "segregated_element": null, "method": "Periodic cells of alternating semiconductor and contact, each with two interfaces and its own orientation of the contact, which takes the strain. The learned potential PET-MAD chose each cell's endings and arrangement. Our DFT code then relaxed all but the semiconductor's middle in r²SCAN (PAW, 480 eV). A barrier joins r²SCAN's Fermi level to the bulk's HSE06 band edges through the electrostatic potential in that middle, with spin–orbit coupling in the valence edge. It and the interface energy are means of the cell's two interfaces. The interface energy is against the bulk semiconductor and the strained contact, whose strain energy is the learned potential's, at the chemical potentials given, and against the pure element for any added atoms. A relaxation has settled once its forces are under 0.12 eV/Å and the next step promises under 0.03 eV, or once they are under 0.35 eV/Å and two steps have gained under 0.03 eV.", "check_against_measurements": {"summary": "This method failed its comparison with measurements on such contacts. Against 47 published barriers of cleanly laid contacts on III–V crystals, nearly all pure metals and two on an antimony-covered face, it was 0.30 eV off (root mean square), and 0.19 eV too low on average. The difference between two contacts on one crystal was 0.22 eV off, which is worse than the 0.17 eV of predicting none, though the difference between two semiconductors under one metal did beat that. These compounds, the ordered alloys and interface energies are unchecked. So these values are this method's, and aren't known to be a real contact's.", "properties": {}}, "notes": ["a negative interface energy may mean that the two crystals gain by reacting, or may come from a free chemical potential's being put in the middle of its range. The barrier is that of the arrangements found, and another search could give a different one", "every interface is clean and at 0 K; the search lets the outer 3 to 4 Å of each crystal mix, which for a reactive metal can take up most or all of the contact, as that may be only 11 Å thick", "the search is short and can miss the lowest arrangement, and the barriers have no image lowering or band bending", "the k-mesh is shifted to leave out the zone's centre, so states at a band's very edge aren't sampled; a negative barrier means that the Fermi level lies in the band, and its size is rough", "VASP supplied the band edges' small steps from the k-mesh to the true extrema, and the spin–orbit shift", "the comparison with measurements above has no II–VI crystal; in a separate one, electron barriers on ZnS, ZnTe and CdTe were nearly 0.4 eV too low"], "caution": "Some of these results are doubtful; see the notes after them.", "electron_barrier_eV": 1.17, "hole_barrier_eV": 1.12, "hse06_band_gap_eV": 2.29, "interface_energy_J_per_m2": -0.01, "values_are": "means over the cells", "cells_without_a_result": 0, "barrier_standard_error_eV": 0.14, "barrier_standard_error_is": "from the 0.14 eV by which such a contact's cells usually scatter", "chemical_potentials_against_the_elements_eV": {"Zn": -0.85, "Se": -0.85, "Hf": -0.39, "Pd": -0.78}, "cells": [{"contact_face": "(001)", "contact_strains_percent": [-3.1, -3.1], "area_angstrom2": 80.3, "formula": "Hf39Pd16Se48Zn39", "electron_barrier_eV": 1.17, "hole_barrier_eV": 1.12, "interface_energy_J_per_m2": -0.01, "rough_electron_barriers_at_the_semiconductors_upper_and_lower_faces_from_the_field_in_its_middle_eV": [1.03, 1.3], "k_mesh": [4, 4, 1], "largest_force_eV_per_angstrom": 0.044, "relaxation_settled": true, "thickest_mixed_layer_angstrom": 1.0, "contact_atoms": 55, "contact_atoms_over_3.6_angstrom_from_the_semiconductors": 32, "structure_from_the_learned_potential": {"lattice_angstrom": [[4.007, 8.015, 0.0], [-8.015, 4.007, 0.0], [1.8, -5.013, 38.239]], "species": ["Pd", "Pd", "Pd", "Pd", "Pd", "Pd", "Pd", "Pd", "Zn", "Hf", "Hf", "Hf", "Hf", "Hf", "Hf", "Hf", "Se", "Se", "Se", "Se", "Se", "Se", "Zn", "Se", "Zn", "Zn", "Zn", "Se", "Se", "Se", "Se", "Se", "Zn", "Zn", "Zn", "Zn", "Zn", "Se", "Se", "Se", "Se", "Se", "Zn", "Zn", "Zn", "Zn", "Zn", "Se", "Se", "Se", "Se", "Se", "Zn", "Zn", "Zn", "Zn", "Zn", "Se", "Se", "Se", "Se", "Se", "Zn", "Zn", "Zn", "Zn", "Zn", "Se", "Se", "Se", "Se", "Se", "Zn", "Zn", "Zn", "Zn", "Zn", "Se", "Se", "Se", "Se", "Se", "Zn", "Zn", "Zn", "Zn", "Zn", "Se", "Se", "Se", "Se", "Se", "Zn", "Zn", "Zn", "Zn", "Se", "Se", "Se", "Se", "Se", "Se", "Hf", "Hf", "Hf", "Hf", "Hf", "Hf", "Hf", "Hf", "Hf", "Hf", "Hf", "Hf", "Hf", "Hf", "Hf", "Hf", "Pd", "Pd", "Pd", "Pd", "Pd", "Pd", "Pd", "Pd", "Hf", "Hf", "Hf", "Hf", "Hf", "Hf", "Hf", "Hf", "Hf", "Hf", "Hf", "Hf", "Hf", "Hf", "Hf", "Hf"], "cartesian_positions_angstrom": [[-3.591, 6.873, -15.337], [-6.946, 5.815, -15.266], [3.138, 6.198, -15.279], [0.144, 5.21, -15.234], [-2.042, 10.884, -15.182], [-2.608, 4.106, -15.16], [-0.769, 8.043, -15.045], [-1.786, 1.035, -15.025], [-5.84, 8.03, -14.2], [-3.901, 2.345, -13.645], [-3.292, 8.683, -13.362], [-4.976, 5.55, -13.318], [-0.404, 3.203, -13.267], [-7.667, 3.956, -13.214], [-1.766, 5.862, -13.256], [1.351, 6.731, -13.182], [-0.886, 8.236, -12.404], [-1.894, 1.137, -12.327], [-5.04, 3.433, -11.651], [-6.948, 5.956, -11.536], [-4.406, 10.139, -11.495], [-3.58, 6.658, -11.413], [-2.494, 3.776, -11.253], [0.123, 5.282, -11.3], [-1.818, 6.134, -9.55], [2.038, 6.064, -9.573], [-6.155, 5.951, -9.26], [-2.091, 3.917, -8.703], [-1.906, 8.247, -8.58], [1.999, 8.183, -8.592], [-6.055, 3.816, -8.437], [-5.937, 8.062, -8.292], [0.044, 8.044, -7.137], [3.935, 7.994, -7.107], [-0.088, 4.007, -7.074], [-4.062, 3.983, -7.102], [-3.752, 8.008, -7.028], [0.017, 10.019, -5.653], [-3.985, 5.986, -5.674], [-4.008, 10.018, -5.644], [-0.023, 2.006, -5.68], [-0.022, 6.023, -5.694], [2.004, 6.011, -4.25], [-2.004, 2.004, -4.25], [-2.004, 6.011, -4.25], [-2.004, 10.018, -4.25], [-6.011, 6.011, -4.25], [2.004, 8.014, -2.834], [-2.004, 4.007, -2.834], [-2.004, 8.014, -2.834], [-6.011, 4.007, -2.834], [-6.011, 8.014, -2.834], [-4.007, 8.014, -1.417], [0.0, 0.0, -1.417], [0.0, 4.007, -1.417], [0.0, 8.014, -1.417], [-4.007, 4.007, -1.417], [-4.007, 10.018, 0.0], [0.0, 2.004, 0.0], [0.0, 6.011, 0.0], [0.0, 10.018, 0.0], [-4.007, 6.011, 0.0], [-2.004, 6.011, 1.417], [-2.004, 10.018, 1.417], [-6.011, 6.011, 1.417], [2.004, 6.011, 1.417], [-2.004, 2.004, 1.417], [-2.004, 8.014, 2.834], [-6.011, 4.007, 2.834], [-6.011, 8.014, 2.834], [2.004, 8.014, 2.834], [-2.004, 4.007, 2.834], [0.0, 4.007, 4.25], [0.0, 8.014, 4.25], [-4.007, 4.007, 4.25], [-4.007, 8.014, 4.25], [0.0, 0.0, 4.25], [-0.001, 6.01, 5.676], [-0.052, 10.02, 5.675], [-4.025, 6.001, 5.67], [-3.996, 10.027, 5.669], [0.045, 2.0, 5.674], [-2.007, 2.003, 6.964], [-2.02, 6.066, 7.072], [2.018, 5.955, 7.075], [-5.981, 6.139, 7.15], [-2.041, 9.89, 7.149], [-2.016, 3.944, 8.46], [2.007, 8.077, 8.462], [-6.017, 4.005, 8.533], [-2.194, 7.93, 8.582], [-5.828, 8.096, 8.584], [-0.095, 7.917, 9.624], [0.085, 4.108, 9.623], [-4.019, 3.624, 9.825], [-0.002, 0.393, 9.829], [-0.63, 9.62, 11.449], [0.614, 2.388, 11.443], [0.0, 5.998, 11.53], [3.179, 7.167, 11.82], [-3.187, 4.824, 11.832], [-4.019, 8.005, 12.181], [1.906, 5.127, 13.332], [-1.917, 6.881, 13.308], [0.972, 8.105, 13.384], [-0.983, 3.898, 13.383], [-5.16, 5.932, 13.413], [-2.865, 10.078, 13.41], [-0.05, 0.958, 13.606], [-3.971, 3.023, 13.622], [-4.005, 8.004, 15.33], [-0.014, 6.002, 15.534], [1.004, 3.056, 15.542], [-1.029, 8.928, 15.547], [-6.016, 4.001, 15.569], [-2.005, 1.99, 15.557], [-2.982, 5.064, 15.591], [2.983, 6.958, 15.591], [0.985, 7.984, 17.338], [2.035, 5.005, 17.294], [-3.015, 9.957, 17.292], [-2.02, 7.007, 17.397], [-1.029, 4.018, 17.355], [-0.032, 0.98, 17.284], [-4.984, 6.073, 17.287], [-3.999, 2.979, 17.224], [2.996, 6.994, 19.151], [-4.022, 8.032, 19.074], [-0.985, 9.015, 19.176], [0.008, 5.996, 19.159], [0.996, 3.008, 19.049], [-5.988, 3.98, 19.115], [-3.034, 4.97, 19.146], [-2.035, 1.968, 19.175], [1.002, 7.929, 21.349], [2.008, 4.965, 21.244], [-3.019, 10.007, 21.264], [-2.072, 7.007, 21.191], [-0.996, 3.972, 21.244], [0.064, 1.017, 21.163], [-5.044, 6.084, 21.221], [-4.016, 2.994, 21.263]]}, "structure_relaxed_in_r2scan": {"lattice_angstrom": [[4.007, 8.015, 0.0], [-8.015, 4.007, 0.0], [1.797, -5.029, 38.294]], "species": ["Pd", "Pd", "Pd", "Pd", "Pd", "Pd", "Pd", "Pd", "Zn", "Hf", "Hf", "Hf", "Hf", "Hf", "Hf", "Hf", "Se", "Se", "Se", "Se", "Se", "Se", "Zn", "Se", "Zn", "Zn", "Zn", "Se", "Se", "Se", "Se", "Se", "Zn", "Zn", "Zn", "Zn", "Zn", "Se", "Se", "Se", "Se", "Se", "Zn", "Zn", "Zn", "Zn", "Zn", "Se", "Se", "Se", "Se", "Se", "Zn", "Zn", "Zn", "Zn", "Zn", "Se", "Se", "Se", "Se", "Se", "Zn", "Zn", "Zn", "Zn", "Zn", "Se", "Se", "Se", "Se", "Se", "Zn", "Zn", "Zn", "Zn", "Zn", "Se", "Se", "Se", "Se", "Se", "Zn", "Zn", "Zn", "Zn", "Zn", "Se", "Se", "Se", "Se", "Se", "Zn", "Zn", "Zn", "Zn", "Se", "Se", "Se", "Se", "Se", "Se", "Hf", "Hf", "Hf", "Hf", "Hf", "Hf", "Hf", "Hf", "Hf", "Hf", "Hf", "Hf", "Hf", "Hf", "Hf", "Hf", "Pd", "Pd", "Pd", "Pd", "Pd", "Pd", "Pd", "Pd", "Hf", "Hf", "Hf", "Hf", "Hf", "Hf", "Hf", "Hf", "Hf", "Hf", "Hf", "Hf", "Hf", "Hf", "Hf", "Hf"], "cartesian_positions_angstrom": [[-3.695, 6.926, -15.343], [-6.879, 5.859, -15.29], [3.205, 6.146, -15.342], [0.135, 5.16, -15.278], [-1.983, 10.952, -15.272], [-2.701, 4.162, -15.243], [-0.738, 8.034, -15.149], [-1.772, 0.975, -15.104], [-5.839, 8.051, -14.152], [-3.898, 2.354, -13.724], [-3.296, 8.654, -13.298], [-4.982, 5.546, -13.235], [-0.327, 3.227, -13.188], [-7.68, 3.957, -13.259], [-1.754, 5.871, -13.296], [1.394, 6.702, -13.188], [-0.847, 8.225, -12.48], [-1.891, 1.183, -12.39], [-5.011, 3.386, -11.656], [-6.967, 5.882, -11.476], [-4.4, 10.167, -11.49], [-3.553, 6.694, -11.387], [-2.538, 3.832, -11.332], [0.11, 5.263, -11.322], [-1.915, 6.138, -9.412], [1.973, 6.081, -9.625], [-6.12, 5.925, -9.217], [-2.098, 3.886, -8.726], [-1.91, 8.275, -8.532], [1.984, 8.176, -8.574], [-6.057, 3.777, -8.419], [-5.942, 8.073, -8.311], [0.052, 8.038, -7.108], [3.927, 7.988, -7.103], [-0.089, 4.005, -7.077], [-4.059, 3.973, -7.098], [-3.774, 8.02, -7.005], [0.02, 10.017, -5.638], [-3.987, 5.984, -5.673], [-4.01, 10.025, -5.627], [-0.023, 2.004, -5.679], [-0.02, 6.014, -5.685], [2.004, 6.011, -4.25], [-2.004, 2.004, -4.25], [-2.004, 6.011, -4.25], [-2.004, 10.018, -4.25], [-6.011, 6.011, -4.25], [2.004, 8.014, -2.834], [-2.004, 4.007, -2.834], [-2.004, 8.014, -2.834], [-6.011, 4.007, -2.834], [-6.011, 8.014, -2.834], [-4.007, 8.014, -1.417], [0.0, 0.0, -1.417], [0.0, 4.007, -1.417], [0.0, 8.014, -1.417], [-4.007, 4.007, -1.417], [-4.007, 10.018, 0.0], [0.0, 2.004, 0.0], [0.0, 6.011, 0.0], [0.0, 10.018, 0.0], [-4.007, 6.011, 0.0], [-2.004, 6.011, 1.417], [-2.004, 10.018, 1.417], [-6.011, 6.011, 1.417], [2.004, 6.011, 1.417], [-2.004, 2.004, 1.417], [-2.004, 8.014, 2.834], [-6.011, 4.007, 2.834], [-6.011, 8.014, 2.834], [2.004, 8.014, 2.834], [-2.004, 4.007, 2.834], [0.0, 4.007, 4.25], [0.0, 8.014, 4.25], [-4.007, 4.007, 4.25], [-4.007, 8.014, 4.25], [0.0, 0.0, 4.25], [-0.001, 6.01, 5.667], [-0.046, 10.02, 5.671], [-4.026, 6.003, 5.66], [-3.99, 10.024, 5.66], [0.045, 2.0, 5.672], [-2.005, 2.001, 6.965], [-2.021, 6.081, 7.054], [2.019, 5.934, 7.053], [-5.981, 6.134, 7.146], [-2.035, 9.888, 7.146], [-2.007, 3.967, 8.446], [2.002, 8.046, 8.445], [-6.012, 4.002, 8.522], [-2.205, 7.93, 8.573], [-5.812, 8.092, 8.573], [-0.099, 7.922, 9.613], [0.095, 4.085, 9.611], [-3.999, 3.621, 9.829], [-0.013, 0.371, 9.826], [-0.568, 9.678, 11.379], [0.564, 2.323, 11.367], [0.001, 6.001, 11.516], [3.159, 7.217, 11.886], [-3.164, 4.782, 11.891], [-4.011, 8.006, 12.141], [1.901, 5.095, 13.288], [-1.901, 6.918, 13.276], [0.971, 8.133, 13.429], [-0.974, 3.871, 13.417], [-5.189, 5.914, 13.358], [-2.827, 10.099, 13.36], [-0.032, 1.012, 13.651], [-3.982, 2.977, 13.665], [-4.009, 8.005, 15.269], [-0.01, 6.001, 15.51], [1.05, 3.069, 15.54], [-1.06, 8.932, 15.555], [-6.015, 4.004, 15.575], [-2.0, 1.998, 15.619], [-2.998, 5.093, 15.585], [2.996, 6.914, 15.582], [1.002, 7.967, 17.298], [2.018, 5.01, 17.426], [-3.019, 9.976, 17.358], [-2.02, 6.999, 17.45], [-1.034, 4.037, 17.334], [-0.003, 0.969, 17.25], [-4.99, 6.041, 17.355], [-4.015, 3.002, 17.197], [3.006, 7.03, 19.205], [-4.01, 8.016, 19.103], [-0.978, 9.033, 19.223], [-0.003, 6.006, 19.198], [0.97, 2.981, 19.098], [-5.993, 3.983, 19.207], [-3.027, 4.951, 19.224], [-2.037, 1.982, 19.252], [0.996, 7.941, 21.345], [2.014, 4.97, 21.213], [-3.035, 9.996, 21.306], [-2.042, 7.019, 21.214], [-0.986, 3.984, 21.292], [0.029, 1.015, 21.24], [-5.027, 6.056, 21.27], [-4.024, 2.981, 21.32]]}}], "notes_on_the_results": {"notes": ["in cell 1 the two interfaces together are rich in the semiconductor's anions, as the search could choose among a face's endings and add atoms; a real contact with fewer to draw on could have another barrier", "the chemical potentials given are in the middle of the range that the two crystals allow; the search could add or remove atoms at those, as if from a reservoir, and the interface energy includes what that gained; had the two crystals been their only source, with pure elements left over, the same cells would give about 1.0 J/m², or less if those elements reacted in turn", "the calculated gap is 0.2 to 0.4 eV narrower than the measured one"]}, "run_times": ["structure search with the learned potential PET-MAD (142 atoms): 794 s on 16 vCPUs (AMD EPYC).", "r²SCAN relaxation in our DFT code (142 atoms): 741 s on 16 vCPUs (Intel Xeon).", "r²SCAN single point in our DFT code (142 atoms): 896 s on 60 vCPUs (AMD EPYC)."]}